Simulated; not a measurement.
{"formula": "RbNaNpO4", "space_group": "I4mm", "property": "refractive index and optical absorption", "method": {"name": "r²SCAN by independent particles, moved to HSE06's gap, without excitons, local fields, phonons or spin–orbit coupling", "program": "dft", "known_error": "We have no test on magnets, and in our tests on 54 other crystals with direct gaps over 1.2 eV, it missed the refractive index measured below the gap by 3% on average."}, "notes": ["Spin–orbit coupling, which is left out, splits a partly filled f shell, and may change the gap and this spectrum markedly.", "The onsets share the error of HSE06's gap. We have no test on such magnets, and in our tests on four magnetic dioxides of actinides HSE06 missed the measured gap by 0.3 eV on average.", "The remaining notes are on the crystal's structure and ground state.", "A partly filled 5f shell has several states in r²SCAN, and a calculation can end in one that is up to 0.1 eV per atom above the lowest, with another gap and another ranking of the magnetic orders.", "The ground state's moments on neptunium are the spins alone, without the orbital moments that spin–orbit coupling brings. The real moments on neptunium, and their order, may be quite different, or they may vanish.", "r²SCAN puts the filled 5f levels of neptunium too high and the empty ones too low, so the real gap may be much wider than r²SCAN's, as it was by 1.5 to 2 eV in our tests of three dioxides.", "With spin–orbit coupling a gap in r²SCAN is usually too narrow, so it needn't be nearer the real one than the gap without.", "r²SCAN can choose the wrong magnetic order, or give one to a crystal that really has none."], "caution": "Some of these results are doubtful; see the notes after them.", "values": {"refractive_index_at_long_wavelengths": 1.82, "electronic_permittivity": 3.31, "refractive_index_at_589_nm": 1.86, "birefringence_at_long_wavelengths": 0.018, "birefringence_at_589_nm": 0.001, "abbe_number": 26, "onset_of_direct_absorption_at_1_per_μm_eV": 4.57, "onset_above_band_gap_eV": 0.93, "onset_of_direct_absorption_at_10_per_μm_eV": 4.77, "direct_absorption_at_589_nm_per_μm": 0, "efficiency_of_an_ideal_solar_cell_0.5_μm_thick_by_direct_absorption_percent": 0.0}, "structure": {"cell": {"a": 4.321, "c": 13.677}, "sites": [["Rb", "2a", 0, 0, 0], ["Na", "2a", 0, 0, 0.2667], ["Np", "2a", 0, 0, 0.6623], ["O", "2a", 0, 0, 0.5243], ["O", "2a", 0, 0, 0.7997], ["O", "4b", 0, 0.5, 0.1664]], "relaxed_in": "r²SCAN", "starting_structure": "a calculated one from the Alexandria database"}, "ground_state": {"method": "r²SCAN", "program": "dft", "energy_above_hull_meV_per_atom": 65, "magnetic_order": "antiferromagnetic"}, "notes_on_the_results": {"notes": ["Every transition is moved up by 2.00 eV, which makes the least direct gap 3.64 eV, as in HSE06. That is also its band gap.", "The transition across r²SCAN's least direct gap is forbidden or nearly so: its Kane energy 2|p|²/m is under 0.01 eV. The first transition at that point whose mean Kane energy is 1 eV or more lies 1.22 eV higher.", "Direct absorption that is under 1 per μm, but can still matter in a thick piece, begins at the least direct gap of 3.64 eV.", "Some polarisation reaches 1 per μm at 4.51 eV, and at 5.07 eV all of them do, a spread of 0.55 eV. By axis, it is first reached at 4.52 eV across c and 5.07 eV along c.", "Up to 11 eV, the mean ε₂, smoothed by 0.1 eV, has 5 peaks, of which the lowest in energy and the most prominent are 3.3 at 5.0 eV, 2.7 at 6.0 eV, 3.5 at 9.1 eV and 3.9 at 9.7 eV.", "The shift exceeds the gap that it corrects, so the strength of the absorption near the edge is uncertain. Where that absorption is strong, the index is uncertain too, even at long wavelengths. In a magnet one shift for all transitions is crude, and those within an ion's own shell, which colour many such crystals, are missing. With Np, spin–orbit coupling could lower the edge by anything from almost nothing to about 1.2 eV, and no value from this spectrum is corrected for that. If p, d or f levels of Np form a band edge, spin–orbit coupling mixes them, which can brighten a weak or forbidden transition, though not one that parity forbids, and can shrink the spread between polarisations. r²SCAN misplaces the f levels of Np, so the transitions from or to them are unreliable."]}, "run_times": {"this_property": ["HSE06 single point with band energies, 2 runs (14 atoms, 36 k-points, bands at 3 k-points, spin-polarised): 92 s to 3.4 min each on 16 vCPUs.", "PBEsol+U single point, 2 runs (14 atoms, 3×3×3 k-mesh, spin-polarised): 12 to 18 s each on 4 vCPUs (AMD EPYC).", "PBEsol+U search for the lowest filling of the orbitals (14 atoms, 3×3×3 k-mesh, spin-polarised, light settings): 10 s on 4 vCPUs (AMD EPYC).", "r²SCAN single point with independent-particle optics, 2 runs (14 atoms, 144 k-points, spin-polarised): 44 s (1 k-point for the optics, 47 empty bands) and 11 min (75 empty bands, k·p interpolation between the k-points) on 16 vCPUs (Intel Xeon).", "Together these used 4.4 vCPU-hours."]}}